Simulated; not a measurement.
{"formula": "ZnCr2O4", "space_group": "Fd-3m", "property": "the elastic constants, and the bulk, shear and Young's moduli", "method": {"name": "small strains, starting from the crystal as relaxed in revTPSS", "program": "VASP 6.6.1", "run_in": "revTPSS", "as_run": ["VASP strained the relaxed crystal, in revTPSS."], "in_general": "The cell is strained slightly along each independent direction, its atoms are relaxed, and the elastic constants are read from the stresses, in the ground state's own method and magnetic order. The moduli are Hill's means for a dense polycrystal at 0 K. They say how a perfect crystal gives at first, and nothing of when it yields or breaks. Our DFT code, VASP or ABINIT gives the forces and stresses, and our own scripts fit the constants to them. Outside our DFT code they also relax the atoms, and they correct VASP's stress for its cutoff."}, "notes": ["VASP strained the relaxed crystal, in revTPSS."], "structure": {"origin_choice": 2, "cell": {"a": 8.339}, "sites": [["Zn", "8a", 0.125, 0.125, 0.125], ["Cr", "16d", 0.5, 0.5, 0.5], ["O", "32e", 0.2613, 0.2613, 0.2613]], "relaxed_in": "revTPSS", "starting_structure": "a measured one from the Crystallography Open Database"}, "values": {"bulk_modulus_in_GPa": 191, "shear_modulus_in_GPa": 61, "Young's_modulus_in_GPa": 166}, "notes_on_the_results": {"notes": ["Elastic constants in GPa (atoms relaxed under strains of about 1%, averaged over magnetic domains): C₁₁ = 256, C₁₂ = 158, C₄₄ = 71.1.", "A polycrystal, by Hill's mean: bulk modulus 191 GPa, shear modulus 61.2 GPa, Young's modulus 166 GPa, Poisson's ratio 0.36."]}, "run_times": {"this_calculation": ["The learned potential PET-OMat, finite-difference Hessian to precondition DFT's relaxation, 5 runs (28 atoms): 10 to 14 s each on 4 vCPUs (AMD EPYC), summing to 60 s.", "VASP, revTPSS relaxation in a fixed cell for the elastic constants, 2 runs (28 atoms, 64 k-points, spin-polarised, 4 steps): 31 to 56 min each on 32 vCPUs.", "VASP, revTPSS relaxation in a fixed cell for the elastic constants, 3 runs (28 atoms, 64 k-points, spin-polarised): from 15 min (2 steps) to 81 min (10 steps) on 16 vCPUs, summing to 2.2 h.", "Together these used 82 vCPU-hours."]}}